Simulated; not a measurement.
{"formula": "Sc6As2Te3Se", "space_group": "C2/m", "property": "plasma frequency and Fermi velocity", "method": {"name": "r²SCAN", "program": "The DFT code and BoltzTraP2 26.3.1", "known_error": "In our tests on 28 metals, its plasma frequencies missed the measured ones by 13% in the median and were mostly too high, most of all in the magnets Fe and FeSn, at 1.7 and 2.6 times the measured."}, "notes": ["BoltzTraP2 interpolated the bands from 4521 irreducible k-points. The sums over the Fermi surface are at 300 K, without spin–orbit coupling. The plasma frequency is Drude's, unscreened. All electrons are taken to have one mean free path λ, which isn't calculated. Correlations that make electrons heavier are left out."], "values": {"plasma_frequency_eV": 2.97, "rms_fermi_velocity_1e5_m_per_s": 4.03, "resistivity_times_mean_free_path_1e-16_ohm_m2": 23.8, "lowest_plasma_frequency_eV": 2.13, "highest_plasma_frequency_eV": 3.45, "resistivity_times_mean_free_path_along_best_axis_1e-16_ohm_m2": 18.2, "resistivity_times_mean_free_path_along_worst_axis_1e-16_ohm_m2": 42.6}, "structure": {"cell": {"a": 17.61, "b": 3.985, "c": 8.103, "beta": 104.63}, "sites": [["Sc", "4i", 0.1622, 0, 0.6098], ["Sc", "4i", 0.1756, 0, 0.0629], ["Sc", "4i", 0.4893, 0, 0.265], ["As", "4i", 0.3331, 0, 0.1661], ["Te", "2a", 0, 0, 0], ["Te", "4i", 0.3352, 0, 0.6656], ["Se", "2c", 0, 0, 0.5]], "relaxed_in": "r²SCAN", "starting_structure": "a calculated one from the Alexandria database"}, "ground_state": {"method": "r²SCAN", "program": "dft", "energy_above_hull_meV_per_atom": 39, "magnetic_order": "none"}, "notes_on_the_results": {"notes": ["The plasma frequency is 3.45 eV along b, 3.16 at 31° from [101] and 2.13 at 10° from [10−1], with a root mean square of 2.97. On their own k-mesh, these sums have 0.48 states per eV and atom at the Fermi level.", "The resistivity times λ is 18.2 × 10⁻¹⁶ Ω m² along b, 20.9 at 29° from [101] and 42.6 at 12° from [10−1], with a harmonic mean of 23.8."]}, "run_times": {"this_property": ["r²SCAN single point with band energies, 11 runs (12 atoms, 160 k-points): from 12 s (bands at 86 k-points) to 67 s (bands at 1,507 k-points) on 16 vCPUs (AMD EPYC), summing to 7.1 min.", "BoltzTraP2, band interpolation and Boltzmann transport, 4 runs (12 atoms, 6 bands): from 3 s (86 irreducible k-points) to 11 s (1,513 irreducible k-points) on 4 vCPUs (Intel Xeon), summing to 21 s.", "BoltzTraP2, band interpolation and Boltzmann transport (12 atoms, 6 bands, 4,521 irreducible k-points): 2.1 min on 32 vCPUs (AMD EPYC).", "Together these used 3.0 vCPU-hours."]}}